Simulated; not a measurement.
{"formula": "MgAgAl2", "space_group": "Cmcm", "property": "electric field gradients and quadrupole couplings", "method": {"name": "r²SCAN", "program": "dft", "known_error": "In our tests on 74 crystals, 83 quadrupole couplings of various elements lay typically 10% from the measured ones, and within 25% four times in five, though small ones can be far off."}, "notes": ["The gradients are for atoms at rest. Vzz is the tensor's principal value of largest size. A coupling is the size of eQVzz/h, for the isotope's tabulated quadrupole moment Q (Stone, IAEA, INDC(NDS)-0833, 2021)."], "caution": "Some of these results are doubtful; see the notes after them.", "values": {"sites": {"Mg": {"Vzz_1e21_V_per_m2": 1.47, "asymmetry": 0.85, "isotope": "25Mg", "quadrupole_coupling_size_MHz": 7.07, "highest_NQR_line_MHz": 1.92}, "Ag": {"Vzz_1e21_V_per_m2": -2.79, "asymmetry": 0.42}, "Al": {"Vzz_1e21_V_per_m2": -0.67, "asymmetry": 0.22, "Vzz_axis": "at 47° to its shortest bond (to Ag)", "isotope": "27Al", "quadrupole_coupling_size_MHz": 2.36, "highest_NQR_line_MHz": 0.702}}}, "structure": {"cell": {"a": 4.229, "b": 9.461, "c": 7.293}, "sites": [["Mg", "4c", 0, 0.0728, 0.25], ["Ag", "4c", 0, 0.7851, 0.25], ["Al", "8f", 0, 0.363, 0.0553]], "relaxed_in": "r²SCAN", "starting_structure": "a calculated one from the Alexandria database"}, "ground_state": {"method": "r²SCAN", "program": "dft", "energy_above_hull_meV_per_atom": 35, "magnetic_order": "none"}, "notes_on_the_results": {"notes": ["By Löwdin's projections, Al's p orbital along the axis of Vzz holds 0.93 electrons, and the two across it 0.89 each on average. These counts move charge from anions to cations, so they compare only between sites with like neighbours, and to about 0.03 electron. In our tests an imbalance of under 0.2 electron followed the gradient poorly.", "At Mg and Ag, a coarser mesh of k-points may change the gradient by up to a quarter, or by 0.04 × 10²¹ V/m² where it is small.", "Where the asymmetry is near 1, Vzz's sign and axis say little."]}, "run_times": {"this_property": ["r²SCAN single point with electric field gradients, 2 runs (8 atoms): 6 s (1,344 k-points) and 13 s (2,880 k-points) on 16 vCPUs (AMD EPYC).", "r²SCAN single point (8 atoms, 800 k-points): 11 s on 4 vCPUs (AMD EPYC).", "Together these used 5.8 vCPU-minutes."]}}